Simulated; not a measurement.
{"formula": "ScPd", "space_group": "Pm-3m", "property": "relaxed structure and ground state", "method": {"name": "vdW-DF2", "program": "VASP 6.6.1", "in_general": "The crystal is relaxed with density functional theory in VASP, a plane-wave PAW code, using vdW-DF2, a nonlocal van der Waals functional, with spin. DFT starts from a learned potential's guess (PET-MAD or PET-OMat) where that lies near the starting structure, and from the starting structure too where the guess goes far. A few collinear magnetic orders are tried wherever a moment survives, and the relaxation keeps the starting symmetry unless such an order lowers it. All this is at 0 K, for perfectly ordered crystals, without zero-point energy, spin–orbit coupling or a Hubbard U. VASP gives the energies, forces and stresses, and our own optimiser moves the atoms and the cell, with the stress corrected for the finite cutoff."}, "values": {"volume_Å3_per_atom": 19.34, "density_g_per_cm3": 6.5, "formation_energy_eV_per_atom": -0.931, "band_gap_eV": 0.0, "magnetic_order": "none"}, "structure": {"cell": {"a": 3.382}, "sites": [["Sc", "1a", 0, 0, 0], ["Pd", "1b", 0.5, 0.5, 0.5]], "relaxed_in": "vdW-DF2", "starting_structure": "a measured one from the Crystallography Open Database", "before_relaxation": {"space_group": "Pm-3m", "cell": {"a": 3.283}, "sites": [["Sc", "1a", 0, 0, 0], ["Pd", "1b", 0.5, 0.5, 0.5]]}}, "measured": ["Measured at an unlisted temperature: a = 3.283 Å (Transactions of the Metallurgical Society of AIME 224, 1082, 1962; COD 1523179). The relaxed volume is 9.3% larger."], "notes_on_the_results": {"notes": ["Relaxed ScPd: space group Pm-3m, 2 atoms in the primitive cell, 19.34 Å³ per atom, 6.50 g/cm³", "Neighbours: Sc has 8 Pd at 2.93 Å and 6 Sc at 3.38 Å. Pd has 8 Sc at 2.93 Å and 6 Pd at 3.38 Å.", "Formation energy: −0.931 eV per atom, from hcp Sc (space group P6_3/mmc) and fcc Pd (space group Fm-3m, ferromagnetic in vdW-DF2, unlike the real metal).", "Magnetism: no moments. No lower state came from starting with parallel spins.", "Band gap (vdW-DF2): none, so it is a metal. The density of states at the Fermi level, averaged over about 0.1 eV, is 0.77 per eV per atom."]}, "run_times": {"this_calculation": ["VASP, vdW-DF2 single point, 3 runs (2 atoms, light settings): from 13 s (11×11×11 k-mesh) to 24 s (11×11×11 k-mesh, spin-polarised) on 16 vCPUs, summing to 51 s.", "The learned potential PET-OMat, finite-difference Hessian to precondition DFT's relaxation, 2 runs (2 atoms): 7 to 9 s each on 4 vCPUs (AMD EPYC).", "VASP, vdW-DF2 relaxation, 2 runs (2 atoms, 3 steps): 35 s (1,372 k-points) and 71 s (2,916 k-points) on 16 vCPUs (AMD EPYC).", "VASP, vdW-DF2 single point with band energies (2 atoms, 1,024 k-points, bands at 118 k-points): 23 s on 16 vCPUs (AMD EPYC).", "Together these used 49 vCPU-minutes."]}}